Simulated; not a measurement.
{"formula": "BaCa2Ti2O7", "space_group": "I4/mmm", "property": "refractive index and optical absorption", "method": {"name": "r²SCAN by independent particles, moved to HSE06's gap, without excitons, local fields, phonons or spin–orbit coupling", "program": "dft", "known_error": "In our tests on 54 crystals with direct gaps over 1.2 eV, it missed the refractive index measured below the gap by 3% on average, while Abbe numbers were about a quarter too high, and absorption near the edge was often only half the measured."}, "notes": ["The onsets share the error of HSE06's gap. In our tests on 25 oxides of early transition metals to which it gave 2 to 4 eV, HSE06 missed the measured gap, mostly an edge of absorption, by 0.4 eV on average, and was usually too wide.", "The remaining notes are on the crystal's structure and ground state.", "The gap in r²SCAN is typically 20 to 30% too narrow, by our tests."], "structure": {"cell": {"a": 3.914, "c": 19.777}, "sites": [["Ba", "2a", 0, 0, 0], ["Ca", "4e", 0, 0, 0.1855], ["Ti", "4e", 0, 0, 0.3945], ["O", "2b", 0, 0, 0.5], ["O", "4e", 0, 0, 0.2989], ["O", "8g", 0, 0.5, 0.1052]], "relaxed_in": "r²SCAN", "starting_structure": "a calculated one, made by putting other elements into a structure from the Materials Project or the Crystallography Open Database and relaxing it with the learned potential PET-OMat"}, "values": {"refractive_index_at_long_wavelengths": 2.15, "electronic_permittivity": 4.61, "refractive_index_at_589_nm": 2.22, "refractive_index_at_589_nm_by_polarisation": {"across c": 2.2, "along c": 2.25}, "birefringence_at_long_wavelengths": 0.044, "birefringence_at_589_nm": 0.05, "abbe_number": 21, "onset_of_direct_absorption_at_1_per_μm_eV": 4.14, "onset_above_band_gap_eV": 0.89, "onset_of_direct_absorption_at_10_per_μm_eV": 4.41, "direct_absorption_at_589_nm_per_μm": 0, "efficiency_of_an_ideal_solar_cell_0.5_μm_thick_by_direct_absorption_percent": 0.4}, "ground_state": {"method": "r²SCAN", "program": "dft", "energy_above_hull_meV_per_atom": 26, "magnetic_order": "none"}, "notes_on_the_results": {"notes": ["Every transition is moved up by 1.09 eV, which makes the least direct gap 3.54 eV, as in HSE06. The band gap in HSE06 is 3.25 eV, and without phonons nothing is absorbed between the two.", "The transition across r²SCAN's least direct gap, at Γ, is weak: its Kane energy 2|p|²/m is 0.13 eV, as a mean over polarisations (0.19 across c and 0.00 along c). That is summed over the 2 transitions within about 0.03 eV of the lowest. The first transition at that point whose mean Kane energy is 1 eV or more lies 0.63 eV higher.", "Direct absorption that is under 1 per μm, but can still matter in a thick piece, begins at the least direct gap of 3.54 eV.", "The polarisations' onsets lie close together: their spread, from where one reaches 1 per μm to where all do, is 0.03 eV.", "Up to 11 eV, the mean ε₂, smoothed, has peaks of 5.8 at 5.5 eV, 3.9 at 6.9 eV and 5.8 at 9.0 eV."]}, "run_times": {"this_property": ["HSE06 single point with band energies (12 atoms, 64 k-points, bands at 2 k-points): 16 s on 16 vCPUs (AMD EPYC).", "r²SCAN single point with independent-particle optics, 2 runs (12 atoms, 100 k-points): 9 s (1 k-point for the optics, 43 empty bands) and 2.1 min (60 empty bands) on 4 vCPUs (AMD EPYC).", "Together these used 13 vCPU-minutes."]}}